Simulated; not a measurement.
{"formula": "WCoNi2", "space_group": "Cmcm", "property": "orbital make-up of the electronic states", "method": {"name": "r²SCAN, with Löwdin's projections of the states", "program": "our DFT code", "known_error": "In our tests on 61 crystals, our DFT code and VASP agreed within 0.05 eV on a centre and 1 point on a share nine times in ten, but another choice of orbitals often changes a share by 10 to 60% of itself, and typically moves a centre by 0.1 eV, or by 0.3 for an early metal's d and 0.7 for a metal's p."}, "notes": ["Our DFT code projects the states on free atoms' orbitals, made orthogonal by Löwdin's method, and our own script averages over energy, so counts and shares are approximate.", "A shell's centre is the mean energy of the middle 80% of its filled states, over all its element's atoms, and its marks are the means around their 10% and 90% points. Its count includes its share of the bonds, so a formally empty shell has one too.", "Energies are from the Fermi level, and states are counted down to −12 eV, or −17 for W 5d. A shell may have gaps between its marks, so its centre is a mean and needn't be a level. Weight in a distant band can pull a mark far out, and the centre too.", "Densities of states are of both spins, and are converged to about 5%, except beside narrow peaks and in dips. Those at the Fermi level are averaged over about 0.1 eV, so beside a steep edge they take in its tail.", "The rest of the states lies in shells that aren't named, such as most elements' outer s, or in no orbital, as between the atoms. Most metals' empty p shells aren't projected on, so their neighbours' counts and shares take in part of that weight.", "These states are calculated without spin–orbit coupling, which would split W 5d.", "The remaining notes are on the crystal's structure and ground state.", "r²SCAN puts the magnetic metals Cr, Fe and Co too low in energy beside many of their compounds, so one that has been made can seem unstable, most of all where that element is among its competing phases.", "r²SCAN can give a metal moments that are too large, or that the real one lacks, and can choose the wrong order."], "values": {"filled_shells": {"W 5d": {"electrons_per_atom": 5.1, "centre_eV": -3.75, "lower_mark_eV": -5.8, "upper_mark_eV": -1.1}, "Co 3d": {"electrons_per_atom": 7.8, "centre_eV": -2.58, "lower_mark_eV": -4.8, "upper_mark_eV": -0.9}, "Ni 3d": {"electrons_per_atom": 8.8, "centre_eV": -2.6, "lower_mark_eV": -4.6, "upper_mark_eV": -1.1}}, "states_at_the_fermi_level_per_eV_per_atom": 0.46, "mean_states_per_eV_per_atom_in_ranges_from_the_fermi_level": {"−1.5 to 0 eV": 1.0, "−0.3 to 0 eV": 0.66, "0 to 0.3 eV": 0.81, "0 to 1.5 eV": 0.93}, "shares_at_the_fermi_level_percent": {"Ni 3d": 35, "W 5d": 31, "Co 3d": 24, "the rest": 10}, "states_at_the_fermi_level_per_eV_per_atom_of_its_element": {"W 5d": 0.57, "Co 3d": 0.43, "Ni 3d": 0.32}}, "structure": {"cell": {"a": 4.99, "b": 8.869, "c": 4.178}, "sites": [["W", "4c", 0, 0.1742, 0.25], ["Co", "4c", 0, 0.6691, 0.25], ["Ni", "8g", 0.2484, 0.4225, 0.25]], "relaxed_in": "r²SCAN", "starting_structure": "a calculated one from the Alexandria database"}, "ground_state": {"method": "r²SCAN", "program": "our DFT code", "energy_above_hull_meV_per_atom": 73, "magnetic_order": "antiferromagnetic"}, "notes_on_the_results": {"notes": ["Within 1.5 eV of the Fermi level the density of states, per eV and atom and averaged over about 0.1 eV, is highest (2.30) at the lower end of that range. Within 1.5 eV of the Fermi level it is lowest (0.44) at −0.05 eV."]}, "run_times": {"this_property": ["Our DFT code, r²SCAN single point with density of states (16 atoms, 252 k-points, 1,664-point k-mesh for the density of states, spin-polarised): 74 s on 16 vCPUs (AMD EPYC)."]}}